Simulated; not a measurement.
{"formula": "MgFeSi2O6", "space_group": "C2/c", "property": "refractive index and optical absorption", "method": {"name": "r²SCAN+U by independent particles, moved to HSE06's gap, without excitons, local fields, phonons or spin–orbit coupling", "program": "dft", "known_error": "We have no test on magnets, and in our tests on 54 other crystals with direct gaps over 1.2 eV, it missed the refractive index measured below the gap by 3% on average."}, "notes": ["In a magnet one shift for all transitions is crude, and those within an ion's own shell, which colour many such crystals, are missing.", "The onsets share the error of HSE06's gap. In our tests on 44 magnetic insulators of 3d metals, HSE06 missed the measured gap, mostly an edge of absorption, by 0.7 eV on average, and was usually too wide.", "The remaining notes are on the crystal's structure and ground state.", "In our tests on oxides, the gap in r²SCAN with a U missed measured ones by 0.5 eV on average, and was about as often too wide as too narrow.", "r²SCAN+U can choose the wrong magnetic order, or give one to a crystal that really has none."], "caution": "The crystal's structure or ground state is in some doubt; see the notes after the results.", "values": {"refractive_index_at_long_wavelengths": 1.69, "electronic_permittivity": 2.85, "refractive_index_at_589_nm": 1.7, "refractive_index_at_589_nm_by_polarisation": {"along b": 1.7, "at 23° from c": 1.7, "at 45° from a": 1.71}, "birefringence_at_long_wavelengths": 0.011, "birefringence_at_589_nm": 0.011, "abbe_number": 55, "onset_of_direct_absorption_at_1_per_μm_eV": 3.85, "onset_above_band_gap_eV": 0.38, "onset_of_direct_absorption_at_10_per_μm_eV": 6.56, "direct_absorption_at_589_nm_per_μm": 0, "efficiency_of_an_ideal_solar_cell_0.5_μm_thick_by_direct_absorption_percent": 0.1}, "measured": ["Measured on MgFeSi2O6 (phase not stated): refractive index 1.724 (at 589 nm, middle principal value).", "Measured on MgFeSi2O6 (phase not stated): refractive index 1.7117 (at 589 nm, least principal value).", "Measured on FeMgSi2O6 (phase not stated): refractive index 1.737 (at 589 nm, greatest principal value).", "Measured on FeMgSi2O6 (phase not stated): refractive index 1.7089 (at 589 nm, middle principal value)."], "structure": {"cell": {"a": 10.073, "b": 8.881, "c": 5.358, "beta": 112.02}, "sites": [["Mg", "4e", 0, 0.2614, 0.25], ["Fe", "4e", 0, 0.9031, 0.25], ["Si", "8f", 0.2063, 0.4117, 0.6959], ["O", "8f", 0.1184, 0.2582, 0.6494], ["O", "8f", 0.121, 0.096, 0.1765], ["O", "8f", 0.1523, 0.5288, 0.8779]], "relaxed_in": "r²SCAN+U (U = 2.5 eV on Fe)", "starting_structure": "a calculated one from the Materials Project"}, "ground_state": {"method": "r²SCAN+U", "program": "dft", "energy_above_hull_meV_per_atom": 32, "magnetic_order": "antiferromagnetic"}, "notes_on_the_results": {"notes": ["Every transition is moved up by 0.52 eV, which makes the least direct gap 3.48 eV, as in HSE06. That is also its band gap, to within 0.02 eV.", "The transition across r²SCAN+U's least direct gap is forbidden or nearly so: its Kane energy 2|p|²/m is under 0.01 eV. No transition at that point up to 3.0 eV higher has a mean Kane energy of 1 eV.", "Direct absorption that is under 1 per μm, but can still matter in a thick piece, begins at the least direct gap of 3.48 eV.", "Some polarisation reaches 1 per μm at 3.83 eV, and each has done so by 5.38 eV. But they don't all reach it at once until 5.83 eV.", "The remaining notes are on the crystal's structure and ground state.", "The crystal's relaxation moved far from the starting structure.", "The crystal lies 32 meV per atom above another structure of this formula, one from the Materials Project in space group Pbca."]}, "run_times": {"this_property": ["HSE06 single point with band energies (40 atoms, 16 k-points, bands at 4 k-points, spin-polarised): 81 s on 16 vCPUs (AMD EPYC).", "r²SCAN+U single point with independent-particle optics, 2 runs (40 atoms, 112 k-points, spin-polarised): 88 s (1 k-point for the optics, 78 empty bands) and 62 min (124 empty bands) on 16 vCPUs (AMD EPYC).", "Together these used 17 vCPU-hours."]}}